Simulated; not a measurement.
{"formula": "LiBeAs", "space_group": "P4/nmm", "property": "relaxed structure and formation energy", "method": {"name": "r²SCAN", "program": "dft", "known_error": "On compounds other than oxides and halides in our tests, it missed measured formation enthalpies by 0.06 eV per atom and volumes by 1.6% on average. Its competing phases and elements may have used one too. Put on one zero, their energies agreed within 0.13 meV per atom in nine of ten, but about one magnetic run in fifty ended in another state."}, "notes": ["A learned potential took the relaxation's first steps, and DFT finished it. No distortion of lower symmetry was looked for, except any that an order of spins or orbitals brings, so the crystal may be unstable against one.", "The hull is built from a list of measured and predicted phases of these elements, in the same method. Most of those were relaxed by a learned potential and then loosely by DFT, which in a few left the potential's cell as it was.", "The formation energy is relative to bcc Li, hcp Be and black As (not its usual form).", "The gap in r²SCAN is typically 20 to 30% too narrow, by our tests."], "caution": "Some of these results are doubtful; see the notes after them.", "values": {"formation_energy_eV_per_atom": -0.581, "energy_above_hull_meV_per_atom": 0, "cohesive_energy_eV_per_atom": 3.33, "band_gap_eV": 1.42, "gap_is_direct": false, "least_direct_gap_eV": 1.75, "density_g_per_cm3": 3.49, "volume_Å3_per_atom": 14.42, "magnetic_order": "none", "dimensions_of_bonding": 3, "is_polar": false, "nearest_neighbours_Å": {"Be–As": 2.32, "Li–As": 2.65}, "neighbours": {"Li": "5 As (1 at 2.65 and 4 at 2.76 Å) [LiAs₅ square pyramid]", "Be": "4 As at 2.32 Å [BeAs₄ tetrahedron]", "As": "4 Be at 2.32 Å and 5 Li (1 at 2.65 and 4 at 2.76 Å)"}, "shortest_distances_of_other_pairs_Å": {"Be–Be": 2.64, "Li–Be": 2.86, "Li–Li": 3.24}, "lowest_mixture_of_other_formulas": [{"formula": "Be3As2", "space_group": "P-42_1m", "share_of_atoms": 0.556, "formation_energy_eV_per_atom": -0.183, "structure_is_from": "our own calculations"}, {"formula": "Li3As", "space_group": "P6_3/mmc", "share_of_atoms": 0.444, "formation_energy_eV_per_atom": -0.823, "structure_is_from": "the Materials Project"}], "energy_above_that_mixture_meV_per_atom": -113}, "measured": ["Measured at an unlisted temperature: a = 3.749 Å and c = 6.219 Å (Zeitschrift für Naturforschung B 32, 116, 1977; COD 7221252). The relaxed volume is 1.0% smaller. In the measured cell, the relaxed fractional coordinates put every atom within 0.03 Å of its measured place.", "Measured: density 3.41 g/cm³ (ZrSiS type, single crystal).", "Measured: volume 14.57 Å³/atom (diffraction)."], "structure": {"origin_choice": 2, "cell": {"a": 3.738, "c": 6.193}, "sites": [["Li", "2c", 0.25, 0.25, 0.3494], ["Be", "2a", 0.75, 0.25, 0], ["As", "2c", 0.25, 0.25, 0.7776]], "relaxed_in": "r²SCAN", "before_relaxation": {"source": "a measured one from the Crystallography Open Database", "space_group": "P4/nmm", "origin_choice": 2, "cell": {"a": 3.749, "c": 6.219}, "sites": [["Li", "2c", 0.25, 0.25, 0.353], ["Be", "2a", 0.75, 0.25, 0], ["As", "2c", 0.25, 0.25, 0.7783]]}}, "notes_on_the_results": {"notes": ["Through its 5 As, Li shares edges with 8 Li and 4 Be, and corners with 4 Li (Li–As–Li 147°) and 12 Be. Through its 4 As, Be shares edges with 4 Li and 4 Be, and corners with 12 Li and 4 Be (Be–As–Be 107°).", "Learned potentials relaxed some other structures of this formula and put them higher, and DFT didn't calculate them, so one may still be lower. The nearest are in space groups P6_3/mmc and F-43m, and are estimated to lie about 35 and 60 meV per atom higher.", "The relaxed crystal is itself among the listed phases, one from the Materials Project, and the Materials Project or the COD lists a sample in its space group.", "No moments survive from a start with parallel spins.", "The band gap is indirect, from a point near k = (0.14, 0, 0) to Z. The least direct gap lies at a point near k = (0, 0, 0.11). Here k is in the reciprocal axes of the conventional cell."]}, "run_times": {"relaxation_and_ground_state": ["r²SCAN single point, 2 runs (6 atoms): 4 s (392 k-points) and 15 s (100 k-points, spin-polarised) on 4 vCPUs.", "r²SCAN relaxation (6 atoms, 100 k-points, 7 steps): 6 s on 4 vCPUs (Intel Xeon 6975P-C).", "r²SCAN single point with band energies, 6 runs (6 atoms, 100 k-points): from 3 s (bands at 73 k-points) to 5 s (bands at 13 k-points) on 4 vCPUs, summing to 22 s.", "Together these used 3.1 vCPU-minutes."]}}